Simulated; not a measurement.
{"step": "Al(N(CH3)2)Br2* → AlBr2* + N(CH3)2*", "face": "Al₃Ti(110)", "about": "Part of a network of reactions for the thermal atomic layer deposition of Al3Ti on itself. The slab was cut from the crystal at rev-vdW-DF2's lattice (a = 3.833, c = 8.610 Å), and is 8.1 Å thick, with its lowest 57% of atoms held and Al outermost. In rev-vdW-DF2 it had the lowest surface energy of 23 endings of 9 low-index faces that aren't polar, each in its smallest cell, at chemical potentials midway between those of the film's equilibria with its two neighbouring solids. In rev-vdW-DF2's tests of this slab with Cl, CO and an adatom, a finer k-mesh than the energies' moved an energy of adsorption by up to 0.03 eV (1.9%), a wider cell (where the site was the same) by 0.007 eV (0.5%), and more held layers by 0.07 eV (4.5%), where the percentages are of those energies' mean size.", "method": "Plane-wave PAW DFT in our DFT code. rev-vdW-DF2 made the structures and vibrations, from starts that learned potentials proposed, and r²SCAN+rVV10, optB88-vdW and RPBE are single points on those structures. optB88-vdW is close kin to rev-vdW-DF2, so their agreement shows little, and RPBE has no dispersion, so it binds large fragments too weakly. A star marks what is adsorbed. Each fragment is alone in its cell on a clean face, where a film that grows is crowded and rough. Energies are electronic, with no zero-point energy unless they say so. The slab is Al66Ti18, with its lowest 48 atoms held, in a cell of 1.40 nm² by 25 Å, with a dipole correction. Its k-mesh is 2×2 shifted for structures and 3×3 shifted for energies, which are extrapolated from a Gaussian smearing of 0.2 eV. Each energy had a search for lower electronic states. rev-vdW-DF2's also tested for a magnet, and the other methods have spin only where it found one. Wavenumbers are with the slab held still, so by the reduced mass the stretch of a bond to one of its atoms is too low, by up to about half where that atom is much the lighter. Reactants and products are each at their lowest found, and apart, from runs that aren't among those timed here. Free molecules and solids were relaxed in rev-vdW-DF2 too, in cells and meshes of their own, and each method has one cutoff for them and the slab. Atoms count as bonded within 1.22 times the sum of their covalent radii plus 0.1 Å, and hollows of different stacking aren't told apart.", "search": "The learned potential PET-MAD began 18 scans and 40 guesses with the bonds half made, and refined the lowest, which it also tried at 24 other places. Another learned potential climbed from 32 copies of the lowest tops. DFT tried 2 of the lowest paths, and a lower one may exist. Moves between sites and conformers are taken to be faster than the step. One calculator jumped between all these structures, which is the likely cause of any warning on its trajectory's energy.", "known_errors": ["Against 15 barriers of small molecules on Ru, Rh, Ir and NiAl, derived from measurements (three are those of functionals that match molecular beams, one of them RPBE), the mean absolute error was 0.41 eV (46% of the mean size) in rev-vdW-DF2, 0.50 (55%) in r²SCAN+rVV10, 0.35 (39%) in optB88-vdW and 0.16 (18%) in RPBE. On average rev-vdW-DF2 put the 7 from the gas 0.56 eV (77%) too low, the 5 splittings on the surface 0.29 eV (31%) too low and the 3 recombinations 0.28 eV (22%) too high. In rev-vdW-DF2, 29 differences between them of over 0.2 eV (0.87 on average) were 58% off, and 86% had the right sign. So rev-vdW-DF2 missed our pass mark (0.2 eV and 25%, with differences under 50% off and 85% right in sign). RPBE met it. Trends between faces are barely tested. No measured case had a halogen, a precursor or a large ligand, or was on Mo or a silicide.", "In all 26 whole reactions that were checked against tabulated enthalpies (of metal halides, carbonyls and RuO₄), all four methods put the way from the gaseous precursor to the film too far uphill, by a mean 1.6 to 1.9 eV a molecule (47% to 57% of the mean size). Their spread doesn't show this error, and how it's shared among the steps is unknown.", "A random 162 steps were searched again on PET-MAD alone, about three times as hard and from another seed. In rev-vdW-DF2 its top was over 0.1 eV lower (about 14% of a typical barrier) in 24, and that much higher in 11. Only 10 of the lower ones were converged saddles that lead to the products, and those were at most 0.5 eV lower.", "As a test of the program alone, VASP made r²SCAN+rVV10 single points on the same structures for 1099 steps of smaller fragments without spin. Its barriers differed from our DFT code's by a mean 0.004 eV (0.6% of their mean size), and by at most 0.03."], "outcome": "The top is a saddle that was converged on DFT's forces, with a negative curvature along its mode. DFT relaxations from its two sides gave the structures before and after it. Those could stop at 0.05 eV/Å, so either may be a shelf and no true minimum.", "top_above_the_reactants_eV": {"rev-vdW-DF2": 0.89, "r²SCAN+rVV10": 0.97, "optB88-vdW": 0.9, "RPBE": 0.81, "range": "0.16 eV, 18% of their mean size (0.08 eV without RPBE)"}, "top_above_the_free_molecule_eV": {"rev-vdW-DF2": -1.68, "r²SCAN+rVV10": -1.71, "optB88-vdW": -1.67, "RPBE": -0.51, "range": "1.20 eV, 86% of their mean size (0.04 eV without RPBE)", "signs": "agree"}, "reaction_energy_eV": {"rev-vdW-DF2": 0.25, "r²SCAN+rVV10": 0.28, "optB88-vdW": 0.29, "RPBE": 0.12, "range": "0.17 eV, 72% of their mean size (0.04 eV without RPBE)", "signs": "agree"}, "rates": {"about": "By transition-state theory, at kT/h over the highest in free energy of the top and the two sides, with no tunnelling, diffusion or count of equivalent paths. Where two fragments meet, a constant is per site, and is to be multiplied by both coverages. The adsorbate's atoms vibrate harmonically on a rigid slab, with imaginary modes and those under 50 cm⁻¹ raised to that, which understates the entropy of what is loosely bound.", "°C": [200, 300, 400], "forward": {"rev-vdW-DF2_zero_point_change_to_the_top_eV": -0.05, "rev-vdW-DF2_prefactor_over_the_top_at_300_°C_per_s": "2.1e+13", "log10_rate_constant_per_s": {"rev-vdW-DF2": [4.3, 6.0, 7.1], "r²SCAN+rVV10": [3.4, 5.2, 6.4], "optB88-vdW": [4.2, 5.8, 7.0], "RPBE": [5.1, 6.6, 7.7], "range": [1.7, 1.4, 1.3], "range_without_RPBE": [0.9, 0.8, 0.7]}}, "backward": {"rev-vdW-DF2_zero_point_change_to_the_top_eV": -0.03, "rev-vdW-DF2_prefactor_over_the_top_at_300_°C_per_s": "8.6e+12", "log10_rate_constant_per_s": {"rev-vdW-DF2": [6.4, 7.6, 8.4], "r²SCAN+rVV10": [5.8, 7.1, 8.0], "optB88-vdW": [6.7, 7.8, 8.6], "RPBE": [5.9, 7.1, 8.0], "range": [0.9, 0.7, 0.6], "range_without_RPBE": [0.9, 0.7, 0.6]}}, "from_the_gas": {"about": "Of an ideal gas that is trapped at every collision, and then either leaves or takes this step, on 15 sites a nm².", "collisions_per_site_and_s_at_10_Pa": [5300.0, 4800.0, 4500.0], "log10_chance_per_collision": {"rev-vdW-DF2": [0.0, 0.0, 0.0], "r²SCAN+rVV10": [0.0, 0.0, 0.0], "optB88-vdW": [0.0, 0.0, 0.0], "RPBE": [-0.3, -0.8, -1.3], "range": [0.3, 0.8, 1.3], "range_without_RPBE": [0.0, 0.0, 0.0]}}}, "in_rev-vdW-DF2": {"apart": {"Al(N(CH3)2)Br2*": "Al to 4 Al and 1 Ti; Br to 1 Al; N to 1 Al", "AlBr2*": "Al to 4 Al and 1 Ti; Br to 1 Al (×2)", "N(CH3)2*": "N to 2 Al"}, "along_the_path": {"before": {"eV_against_the_top_on_the_structures_mesh": -0.89, "parting_Al1–N8_Å": 2.0, "bonded": "Al to 4 Al and 1 Ti; Br to 1 Al; N to 1 Al"}, "top": {"eV_against_the_top_on_the_structures_mesh": 0.0, "parting_Al1–N8_Å": 3.13, "bonded": "Al to 4 Al and 1 Ti; Br to 1 Al; N to 1 Al"}, "after": {"eV_against_the_top_on_the_structures_mesh": -0.6, "parting_Al1–N8_Å": 3.77, "bonded": "Al to 4 Al and 1 Ti; Br to 1 Al; N to 2 Al"}}, "at_the_top": {"bonds_to_the_slab_Å": {"Al1–Ti(s)": [2.59], "Al1–Al(s)": [2.83, 2.87, 2.88, 2.94], "Br3–Al(s)": [2.69], "N8–Al(s)": [1.87]}, "own_bonds_Å": {"Al1–Br2": 2.37, "Al1–Br3": 2.48, "C4–N8": 1.46, "N8–C9": 1.46}, "bader_charge_e": -1.45, "bader_charges_e": {"Al1": 0.86, "Br2": -0.77, "Br3": -0.79, "C4": 0.33, "N8": -1.38, "C9": 0.32}, "work_function_eV": {"clean": 4.3, "with_it": 4.4}, "d_band_centre_of_the_bonded_atoms_when_clean_eV": 1.23, "largest_move_of_a_slab_atom_Å": 0.18, "wavenumbers_cm-1": "115i 27 38 49 65 75 95 123 129 148 171 205 235 264 300 310 360 488 929 1038 1064 1109 1130 1223 1386 1407 1409 1421 1435 1459 2856 2868 2896 2910 2974 2986", "structure_Å": "Al1 0.00 0.00 1.32; Br2 1.30 -1.23 2.87; Br3 -1.07 1.78 2.68; C4 -1.80 -3.39 2.74; H5 -2.71 -3.91 3.09; H6 -1.20 -4.11 2.15; H7 -1.21 -3.12 3.64; N8 -2.12 -2.21 1.95; C9 -2.93 -1.28 2.73; H10 -2.38 -0.92 3.62; H11 -3.86 -1.75 3.09; H12 -3.20 -0.40 2.12; Ti(s) -0.16 -0.04 -1.26; Al(s) -1.55 -2.14 0.17; Al(s) 1.24 2.13 -0.07; Al(s) 1.24 -2.23 0.01; Al(s) -1.57 2.15 0.06"}}, "notes": ["No barrier was sought between the gas and its adsorbed state."], "run_times": ["a search for a fragment's poses with the learned potential PET-MAD (96 atoms): 1,128 s on 16 vCPUs (Intel Xeon).", "a search for a step's saddles with the learned potential PET-MAD (96 atoms): 1,334 s on 16 vCPUs (AMD EPYC).", "rev-vdW-DF2 search for a saddle and its ends in our DFT code, with the learned potential PET-MAD choosing the steps, 2 runs (96 atoms): 330 to 1,185 s each on 16 vCPUs (AMD EPYC, Intel Xeon).", "rev-vdW-DF2 relaxation of a slab in our DFT code (84 atoms): 22 s on 16 vCPUs (AMD EPYC).", "rev-vdW-DF2 single point on a slab in our DFT code, with a search for lower electronic states, 3 runs (84 to 96 atoms): 16 to 330 s each on 16 vCPUs (AMD EPYC, Intel Xeon).", "r²SCAN+rVV10 single point on a slab in our DFT code, with a search for lower electronic states, 2 runs (84 to 96 atoms): 87 to 206 s each on 16 vCPUs (AMD EPYC, Intel Xeon).", "optB88-vdW single point on a slab in our DFT code, with a search for lower electronic states, 2 runs (84 to 96 atoms): 23 to 40 s each on 16 vCPUs (AMD EPYC).", "RPBE single point on a slab in our DFT code, with a search for lower electronic states, 2 runs (84 to 96 atoms): 21 to 111 s each on 16 vCPUs (AMD EPYC, Intel Xeon).", "searches for saddles and their ends with a learned potential, and not DFT (96 atoms): 49 s on one shared H100.", "rev-vdW-DF2 force constants of an adsorbate by finite differences in our DFT code, 2 runs (96 atoms): 693 to 1,307 s each on 16 vCPUs (Intel Xeon)."]}